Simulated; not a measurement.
{"defect": "Mg in place of Hf", "place": "3.2 Å from the electrode's outer plane at interface 1, in the monoclinic HfO₂", "stack": "monoclinic HfO₂(010) between Mo(110) electrodes with 5.6 more O per nm²", "series": ["Mg in place of the oxide's cation, in a stack of monoclinic HfO₂(010) between Mo(110) electrodes with 5.6 more O per nm², by its depth", "Impurities in place of the oxide's cation at interface 1, in a stack of monoclinic HfO₂(010) between Mo(110) electrodes with 5.6 more O per nm², by the element", "Mg in place of the oxide's cation at the interface, for monoclinic HfO₂ between electrodes, by the electrode"], "model": "The clean cell has 255 atoms and an area of 107 Å², with sides of 10.6 and 10.2 Å. It repeats the electrode and the oxide with no vacuum, so it's a shorted capacitor with two interfaces, whose outer planes of metal are 21.5 Å apart. The electrode is 5 atomic planes of bcc Mo(110). It's strained by +2.5% and −1.0% in the plane, to fit the oxide, which has r²SCAN's lattice. The oxide has 6 O atoms beyond its formula for each interface. From interface 1 to 2, its planes of 8 cations have 14, 16, 16, 16, 16, 16, 16 and 14 O atoms before, between and after them. The learned potential PET-MAD annealed its faces from 2200 K, with springs that kept the electrode whole and the layers from mixing. r²SCAN took the lowest of 3 such stacks, tried 14 local disturbances on it (none of the last round lowered it by over 0.06 eV), and relaxed its atoms and period. It is one model, and a real interface has many structures.", "method": "Plane-wave PAW DFT, with waves that fade out about a cutoff of 510 eV and end at 561, a shifted 2×2×1 k-mesh and 0.2 eV of Gaussian smearing, extrapolated to none. The meta-GGA r²SCAN relaxed all the atoms. The screened hybrid HSE06, the meta-GGA LAK and the GGA PBEsol are single points on its structures. Each functional's last run had a search for lower electronic states, and a free spin unless a note says otherwise. A hybrid gives the oxide the widest gap of these, and is the least suited to the metal. The learned potential PET-MAD relaxed 14 starts at this site. r²SCAN relaxed 3 of the resulting forms. Before r²SCAN's lowest form was chosen, another learned potential relaxed 64 distortions of the best so far, which gave no new form to try. The lattice is the clean stack's. Every formation energy includes r²SCAN's step to a 4×4×1 mesh, which is +0.00 eV. The oxide's band edges are its bulk's in the same functional, lined up by the potential at its inner atoms. The cell is neutral, so any charge on the defect comes from the electrodes, whose Fermi level sets it. Every value is for this cell's 9.4 × 10¹³ defects per cm², with no correction to a lone defect. Inside the oxide that density favours smaller charges, lowers a positive defect's levels and raises a negative one's. No value has vibrations or temperature.", "known_errors": "Against 10 measured barriers for electrons, in stacks with stoichiometric interfaces, HSE06 was 1.34 eV off on average (42% of their size), mostly too low. That failed our check, as it did no better between like cases than predicting no change. Against 8 measured barriers for electrons, in stacks with oxidised interfaces, HSE06 was 0.80 eV off on average (25% of their size), mostly too low. That failed our check, as it did no better between like cases than predicting no change. A defect's shift of the barrier had the measured sign in 9 of 9 cases in HSE06, as a median over sites, though 7 of those medians were under 0.1 eV. No formation energy or size of a shift was checked. Where this model's barriers differ from a real gate's, a defect inside the oxide can take another charge there, and its energy differs by about its charge times that. In r²SCAN, doubling the cell's area (at one k-point) lowered the formation energies of charged defects inside the oxide by 0.07 to 0.21 eV in HfO₂ (four cases, averaging 3.5% of their mean size) and by 0.4 to 0.5 eV in SiO₂ (three, 23%). It moved two in amorphous Al₂O₃ by −0.1 and +0.7 eV, the second of which had rebuilt the small cell's glass, and two at an interface by up to 0.06 eV. A harder search, from other random starts, agreed within 0.02 eV in 22 of 23 sampled cases, and lowered one O vacancy in a glass by 1.4 eV (23%). Both used only PET-MAD. Further starts from another learned potential lowered 5 of 50 cases by over 0.1 eV, by a median of 0.4 eV (19%) and up to 4.8, and the method says whether this case had those. No search annealed, so a lower form can still be missed, above all in a glass.", "conventions": "A formation energy exchanges atoms with hcp Mg and hcp Hf. A solid element has its r²SCAN structure and no spin, and a hybrid's energy for a metal is a doubtful zero. Edges and peaks count from the Fermi level, and the near atoms' places from the defect, with z rising through the oxide from interface 1 to 2. The barrier runs from the Fermi level to the oxide's conduction edge. The bands' shift fades towards a far electrode because the two are shorted. The barrier's shift follows that of the bands back to the nearer interface, and a positive one raises the electrode's effective work function. A peak is one in the density of Kohn–Sham states on the oxide's atoms near the defect, between −5 and +2.8 eV, and isn't a charge transition level. An orbital of both spins that lay wholly on those atoms would count as two states.", "the_site_in_the_clean_stack_in_r²SCAN": [{"atom": "Hf91", "bonds_angstrom": ["O 2.04", "O 2.05", "O 2.08", "O 2.15", "O 2.15", "O 2.15", "O 2.27"], "bader_charge": 2.71}], "formation_energy_eV": {"HSE06": 2.35, "LAK": 2.12, "r²SCAN": 2.21, "PBEsol": 2.06}, "electron_barrier_of_the_clean_interface_eV": {"HSE06": 1.72, "LAK": 1.47, "r²SCAN": 1.32, "PBEsol": 1.06}, "shift_of_that_barrier_eV": {"HSE06": 0.48, "LAK": 0.44, "r²SCAN": 0.43, "PBEsol": 0.38}, "agreement_of_the_functionals": {"formation_energy": "the same sign in all, with a spread of 0.29 eV, or 13% of its mean size", "shift_of_the_barrier": "the same sign in all, with a spread of 0.10 eV, or 23% of its mean size"}, "relaxed_structure": {"r²SCAN": {"bonds_angstrom": {"Mg256": {"O247": 2.02, "O79": 2.05, "O107": 2.06, "O95": 2.09, "O83": 2.21, "O101": 2.28, "O97": 2.49}}, "largest_move_of_a_host_atom_angstrom": {"within 5 Å": 0.16, "beyond": 0.08}, "near_atoms_angstrom": {"Mg256": [0.0, 0.0, 0.0], "O247": [1.38, -0.75, -1.27], "O79": [-1.35, -0.94, -1.23], "O107": [-1.06, 1.09, 1.39], "O95": [1.6, 1.09, 0.79], "O83": [0.23, 1.63, -1.49], "O101": [1.24, -1.46, 1.23], "O97": [-1.54, -1.51, 1.24], "Hf87": [1.67, 2.67, -0.36], "Hf85": [2.4, -2.24, -0.37], "Hf111": [2.58, -0.02, 2.14], "Hf110": [-2.63, -0.01, 2.15], "Hf113": [-0.08, -2.23, 2.6], "Hf84": [-2.68, -2.19, -0.37], "Mo61": [1.23, -0.74, -3.17], "O248": [0.68, -3.35, -1.04], "Mo65": [-1.05, 1.46, -3.09]}}}, "electrons": {"HSE06": {"oxide_edges_nearest_the_defect_in_the_clean_stack_eV": {"valence": -3.97, "conduction": 1.71}, "those_edges_as_the_layer_of_defects_shifts_them_eV": {"valence": -3.68, "conduction": 2.0}, "peaks_that_it_adds_in_that_gap": "none found", "bader_electrons_gained_by_the_electrode": -0.74, "bader_charges": {"Mg256": 1.77, "O247": -1.26, "O79": -1.3, "O107": -1.41, "O95": -1.36, "O83": -1.3, "O101": -1.41}, "their_changes_from_the_clean_stack": {"O247": 0.03, "O79": 0.02, "O107": -0.03, "O95": -0.01, "O83": 0.02, "O101": -0.01}, "spin_on_the_near_atoms_muB": 0.0, "shift_of_the_oxide's_bands_eV_by_distance_from_that_interface": {"5 Å": 0.29, "8 Å": 0.3, "11 Å": 0.23, "14 Å": 0.15, "17 Å": 0.07}}, "LAK": {"oxide_edges_nearest_the_defect_in_the_clean_stack_eV": {"valence": -3.34, "conduction": 1.46}, "those_edges_as_the_layer_of_defects_shifts_them_eV": {"valence": -3.08, "conduction": 1.72}, "peaks_that_it_adds_in_that_gap": "none found", "bader_electrons_gained_by_the_electrode": -0.75, "bader_charges": {"Mg256": 1.77, "O247": -1.27, "O79": -1.3, "O107": -1.41, "O95": -1.36, "O83": -1.31, "O101": -1.41}, "their_changes_from_the_clean_stack": {"O247": 0.03, "O79": 0.02, "O107": -0.02, "O95": -0.01, "O83": 0.02, "O101": -0.01}, "spin_on_the_near_atoms_muB": 0.0, "shift_of_the_oxide's_bands_eV_by_distance_from_that_interface": {"5 Å": 0.27, "8 Å": 0.28, "11 Å": 0.21, "14 Å": 0.14, "17 Å": 0.07}}, "r²SCAN": {"oxide_edges_nearest_the_defect_in_the_clean_stack_eV": {"valence": -3.27, "conduction": 1.31}, "those_edges_as_the_layer_of_defects_shifts_them_eV": {"valence": -3.02, "conduction": 1.56}, "peaks_that_it_adds_in_that_gap": "none found", "bader_electrons_gained_by_the_electrode": -0.7, "bader_charges": {"Mg256": 1.77, "O247": -1.25, "O79": -1.28, "O107": -1.39, "O95": -1.34, "O83": -1.28, "O101": -1.39}, "their_changes_from_the_clean_stack": {"O247": 0.03, "O79": 0.01, "O107": -0.03, "O95": -0.01, "O83": 0.02, "O101": -0.02}, "spin_on_the_near_atoms_muB": 0.0, "shift_of_the_oxide's_bands_eV_by_distance_from_that_interface": {"5 Å": 0.26, "8 Å": 0.27, "11 Å": 0.2, "14 Å": 0.13, "17 Å": 0.06}}, "PBEsol": {"oxide_edges_nearest_the_defect_in_the_clean_stack_eV": {"valence": -2.92, "conduction": 1.05}, "those_edges_as_the_layer_of_defects_shifts_them_eV": {"valence": -2.7, "conduction": 1.27}, "peaks_that_it_adds_in_that_gap": "none found", "bader_electrons_gained_by_the_electrode": -0.64, "bader_charges": {"Mg256": 1.75, "O247": -1.19, "O79": -1.22, "O107": -1.33, "O95": -1.28, "O83": -1.22, "O101": -1.34}, "their_changes_from_the_clean_stack": {"O247": 0.02, "O79": 0.01, "O107": -0.03, "O95": -0.01, "O83": 0.01, "O101": -0.02}, "spin_on_the_near_atoms_muB": 0.0, "shift_of_the_oxide's_bands_eV_by_distance_from_that_interface": {"5 Å": 0.23, "8 Å": 0.24, "11 Å": 0.18, "14 Å": 0.12, "17 Å": 0.06}}}, "run_times": ["search of the defect's forms with the learned potential PET-MAD (255 atoms): 124 s on 16 vCPUs (Intel Xeon).", "relaxation with r²SCAN, 4 runs (255 atoms): 154 to 488 s each on 16 vCPUs (AMD EPYC, Intel Xeon).", "single point with r²SCAN, 4 runs (255 atoms): 266 to 1,415 s each on 32 vCPUs (AMD EPYC, Intel Xeon).", "relaxations with a learned potential, and not DFT (255 atoms): 12 s on one shared H100.", "single point with HSE06 (255 atoms): 253 s on one H100.", "single point with HSE06 (255 atoms): 260 s on one H200.", "single point with LAK, 2 runs (255 atoms): 1,455 to 1,905 s each on 32 vCPUs (AMD EPYC, Intel Xeon).", "single point with PBEsol, 2 runs (255 atoms): 464 to 714 s each on 32 vCPUs (AMD EPYC, Intel Xeon)."]}